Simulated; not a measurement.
{"formula": "ZrSe0.333S2.667", "space_group": "P2_1/m", "property": "random alloy", "of": {"alloy": "Zr(Se1-xSx)3", "x": 0.889}, "method": {"name": "r²SCAN+rVV10 on a special quasirandom cell of 96 atoms, at 0 K and without the entropy of mixing; the gap is HSE06's without spin–orbit coupling, self-consistent on one k-point, plus what a dense mesh adds in the end members, and with degenerate band edges averaged", "program": "The DFT code, and icet 4.0 for the arrangement", "known_error": "In our tests on 150 semiconductors to which it gave 1 to 4 eV, HSE06 missed the measured gap by 0.3 eV on average, and was up to about 1 eV too narrow in ionic ones; in 15 alloys, mostly of tetrahedral semiconductors, its bowing was 0.2 eV off on average."}, "notes": ["The distances are means over each shared site's 1 or 4 nearest atoms.", "Se is spread evenly over 3 kinds of site, though real atoms may prefer one.", "Coordinates of k are in the reciprocal axes of the conventional cell."], "caution": "Some of these results are doubtful; see the notes after them.", "values": {"band_gap_eV": 1.94, "band_gap_with_spin_orbit_eV": 1.93, "gap_type": null, "valence_top_at": "near k = (0.1, 0, −0.01)", "conduction_bottom_at": "zone-boundary point k = (0, 0, 0.5)", "least_direct_gap_eV": 1.98, "gaps_to_the_conduction_edge_at_other_points_eV": {"zone-boundary point k = (0.5, 0, 0)": 2.22, "zone-boundary point k = (0.5, 0, −0.5)": 2.35}, "bowing_at_this_x_eV": 0.21, "end_members_gaps_in_this_structure_eV": {"ZrSe3": 1.04, "ZrS3": 2.04}, "mixing_energy_meV_per_atom": 3.0, "interaction_parameter_eV_per_shared_site": 0.041, "formation_energy_eV_per_atom": -1.414, "density_g_per_cm3": 3.96, "volume_Å3_per_atom": 21.3, "volume_above_vegards_law_percent": 0.2, "mean_nearest_neighbour_distances_Å": {"Zr–Se": 2.74, "Zr–S": 2.67, "Se–Se": 2.34, "Se–S": 2.21, "S–S": 2.07}}, "structure": {"cell": {"a": 5.178, "b": 3.649, "c": 9.092, "beta": 97.39}, "sites": [["Zr", "2e", 0.2153, 0.25, 0.346], [{"Se": 0.111, "S": 0.889}, "2e", 0.0296, 0.25, 0.8273], [{"Se": 0.111, "S": 0.889}, "2e", 0.6243, 0.25, 0.8308], [{"Se": 0.111, "S": 0.889}, "2e", 0.7375, 0.25, 0.4459]], "relaxed_in": "r²SCAN+rVV10", "starting_structure": "one between the relaxed ZrSe3 and ZrS3, both begun in the structure of ZrSe3, which is a measured one from the Crystallography Open Database"}, "ground_state": {"method": "r²SCAN+rVV10", "program": "dft", "energy_above_hull_meV_per_atom": 8}, "notes_on_the_results": {"notes": ["The direct and indirect gaps are too close to tell which is the smaller.", "The bowing is of the gap from near k = (0.1, 0, −0.01) to zone-boundary point k = (0, 0, 0.5), which is 1.30 eV in ZrSe3 and 2.04 in ZrS3.", "Among measured and predicted phases the hull is of ZrS3 (P2_1/m) and ZrSeS2 (P2_1/m), and lies 5 meV per atom below the end members in this structure, from which the mixing energy is taken.", "The structure is the supercell's average, in ZrSe3's symmetry, and the atoms lie up to 0.18 Å from its sites. A learned potential took the relaxation's first steps, and DFT finished it.", "The formation energy is relative to ω-Zr (lower in r²SCAN+rVV10 than its usual form), orthorhombic S₈ and trigonal Se."]}, "run_times": {"this_property": ["r²SCAN+rVV10 single point, 2 runs (8 atoms): 15 s (48 k-points, spin-polarised) and 30 s (256 k-points) on 4 vCPUs (Intel Xeon).", "r²SCAN+rVV10 relaxation, 2 runs (8 atoms): 8 s (210 k-points, 4 steps) and 18 s (96 k-points, 8 steps) on 16 vCPUs.", "r²SCAN+rVV10 single point with band energies (8 atoms, 120 k-points, bands at 191 k-points): 10 s on 16 vCPUs (Intel Xeon).", "r²SCAN+rVV10 single point with band energies, 3 runs (8 atoms, 120 k-points): from 14 s (bands at 11 k-points) to 23 s (bands at 29 k-points) on 4 vCPUs (Intel Xeon), summing to 54 s.", "The learned potential PET-MAD, first guess at the structure, which DFT may not use (8 atoms): 13 s on 4 vCPUs (Intel Xeon).", "r²SCAN+rVV10 single point, 4 runs (8 atoms): from 15 s to 24 s (both of those: 96 k-points) on 4 vCPUs (Intel Xeon), summing to 81 s.", "r²SCAN+rVV10 relaxation, 3 runs (8 atoms): from 11 s (60 k-points, 4 steps) to 20 s (60 k-points, 8 steps) on 4 vCPUs (Intel Xeon), summing to 47 s.", "r²SCAN+rVV10 relaxation, 2 runs: 5 s (8 atoms, 210 k-points, 3 steps) and 2.7 min (96 atoms, 2×2×2 k-mesh, 7 steps) on 16 vCPUs.", "r²SCAN+rVV10 single point with band energies, 2 runs: 3 s (8 atoms, 60 k-points, bands at 125 k-points) and 16 s (96 atoms, 1 k-point, bands at 4 k-points) on 16 vCPUs (AMD EPYC).", "r²SCAN+rVV10 single point with band energies, 4 runs (8 atoms): from 7 s (60 k-points, bands at 10 k-points) to 14 s (60 k-points, bands at 38 k-points) on 4 vCPUs (Intel Xeon), summing to 41 s.", "The learned potential PET-MAD, relaxations of the shaken end members, with the choice of their supercell (96 atoms): 33 s on 4 vCPUs (Intel Xeon).", "HSE06 single point with band energies, 4 runs (8 atoms, bands at 4 k-points): from 10 s (96 k-points) to 54 s (80 k-points) on 16 vCPUs, summing to 98 s.", "icet and the learned potential PET-MAD, search for a special quasirandom structure, and its relaxation to start DFT from (96 atoms): 71 s on 4 vCPUs (AMD EPYC).", "r²SCAN+rVV10+SOC single point with band energies, 2 runs (8 atoms, 12 k-points, bands at 4 k-points): 17 to 27 s each on 4 vCPUs (Intel Xeon).", "r²SCAN+rVV10+SOC single point with band energies (96 atoms, 1 k-point, bands at 2 k-points): 57 s on 16 vCPUs (AMD EPYC).", "HSE06 single point with unfolded bands (96 atoms, 1 k-point, bands at 4 k-points): 20 min on 16 vCPUs (AMD EPYC).", "Together these used 7.4 vCPU-hours.", "Its runs, timed or not, include those on its pure end members."]}}